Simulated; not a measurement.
{"material": "amorphous SiO₂/largely crystalline HfO₂ with an oxide layer of 75% Ti and 25% In", "family": "dipole layers between amorphous silica and largely crystalline hafnia", "design": {"dopant": "In", "codopant": "Ti", "share": 75}, "added_cations_1e14_per_cm2": {"In": 1.81, "Ti": 5.44}, "method": "Learned potentials made this structure. NEP89 quenched the two films, and PET-MAD relaxed them, and then, with every mass set to 25 u, melted the middle of the stack at 5000 K, held it at 3200 K for 4.5 ps, cooled it to 1400 K in 9 ps and then to 100 K, and relaxed it. r²SCAN at 500 eV (PAW, Γ point, dipole correction) then relaxed it for up to 12 steps, towards 0.12 eV/Å. Atoms tagged 0 stayed where the potentials put them, and those tagged 2 moved as one body. The undoped stacks' and crystalline oxides' values were calculated beforehand in the DFT code, with the same PAW files. A threshold shift is the vacuum step of a blank, which is the same stack with a layer of HfO₂, less this stack's.", "check_against_measurements": "This method missed its check: for six elements, differences between mean shifts were 0.32 V off, where 0.25 was allowed and predicting no change gives 0.44. That supports a large change's direction, and not its size. The other quantities are unchecked. No measured shift was compared for In. Measured with Ti alone, in other stacks: about +0.25 V for 1 nm of its oxide (Maeng et al., Applied Physics Letters 96, 082905, 2010).", "limits": "There is no silicon channel, gate metal or fixed charge, and the layer was put at the interface by hand. The potentials have no explicit long-range electrostatics. PET-MAD's energies favour large dipoles more than r²SCAN's do, so it probably exaggerates differences between layers. The slab's free faces can set its gap. The melt's height is fixed by an assumed volume for each oxide, which the added thickness mostly repeats.", "note": "This is one small glass. Its step scatters from glass to glass by 0.6 to 1.2 V, depending on the layer, so only the mean of many is a prediction. A state's shares are as the DFT code divides it among the atoms, and another division would give other shares.", "zero_of_the_shifts": "The blank only adds HfO₂ to HfO₂, which should shift nothing, yet its vacuum step lies 0.26 ± 0.05 V from that of the stack with no layer, for an unknown cause. So the zero of these shifts is unsure by about that much, and those from the blank were mostly more negative than the measured ones. This layer's mean shift is negative from the blank and positive from the stack with no layer, so the calculation doesn't show which way it moves a threshold.", "threshold_shift_of_all_cells_V": {"mean": -0.133, "standard_error": 0.06, "cells": 127, "mean_from_the_stack_with_no_layer": 0.128}, "r2SCAN": {"vacuum_step_hafnia_less_silica_eV": -1.643, "slab_gap_eV": 3.289, "highest_filled_state_shares": {"Si": 0.0, "O": 0.95, "Hf": 0.04, "Ti": 0.0, "In": 0.0}, "lowest_empty_state_shares": {"Si": 0.0, "O": 0.19, "Hf": 0.01, "Ti": 0.77, "In": 0.02}, "threshold_shift_V": -0.499, "largest_force_left_eV_per_angstrom": 0.069, "dopants": {"In": {"effective_coordination_number": 4.78, "oxygen_bond_angstrom": 2.148, "share_of_its_oxygens_on_Si": 0.22, "share_of_its_oxygens_on_Hf": 0.56}, "Ti": {"effective_coordination_number": 4.63, "oxygen_bond_angstrom": 1.895, "share_of_its_oxygens_on_Si": 0.25, "share_of_its_oxygens_on_Hf": 0.62}}, "Si_O_Si_bridges": 44, "oxygens_on_one_Si": 8, "O_O_bonds": 0}, "structure_from_the_learned_potentials": {"cell_angstrom": [10.5, 10.5, 29.0], "elements": "Si Si O O O Si O Si Si O O Si O O Si O O O O O O Si O O Si Si Si Si O O O Si O O O O Si O Si O O O O O Si O O O Si O O Si O Si O O Si O O O Si O Si O O O O O Si O Si O Hf O Hf O O O O O O O O O Hf Hf Hf Hf O O O O O O O Hf Hf Hf O O O O O Hf Hf O O O O Hf O Hf O O O Hf O Hf Hf O Hf O O Hf O O O O Hf Hf Hf O Hf O O O O O Hf O Hf O O O Ti O O Ti O O Ti Ti Ti O In O O O O O O O Ti O O O In", "tags": "11010011101110000100101101000010011000100000001101111100010111110011101111111111112121212122211211222122222122221212212212121221212111212111122211111111111111111111111", "positions_angstrom": [[8.664, 6.339, 12.201], [5.77, 7.575, 9.599], [6.332, 1.3, 5.275], [3.926, 4.451, 12.086], [5.314, 8.679, 8.482], [4.929, 1.329, 6.128], [4.889, 2.126, 11.466], [7.873, 3.818, 10.656], [1.251, 0.737, 12.572], [9.841, 3.925, 7.002], [6.331, 4.194, 10.987], [1.03, 9.094, 14.492], [8.905, 1.039, 13.556], [1.359, 10.039, 5.521], [8.41, 9.022, 7.469], [3.289, 8.158, 5.702], [5.456, 6.79, 6.498], [9.774, 6.392, 13.414], [3.045, 9.826, 7.714], [9.927, 9.384, 7.04], [4.543, 6.654, 10.095], [8.284, 3.799, 7.463], [2.754, 1.912, 9.883], [0.848, 9.728, 13.016], [10.483, 0.13, 6.166], [0.784, 6.177, 13.941], [7.74, 1.018, 6.049], [6.879, 6.454, 7.192], [4.402, 2.863, 6.208], [0.426, 1.409, 7.037], [0.523, 1.157, 11.154], [3.821, 6.833, 6.481], [3.861, 0.31, 5.438], [5.998, 3.531, 13.527], [8.802, 4.907, 11.43], [8.003, 7.577, 6.864], [0.567, 2.962, 7.428], [3.082, 6.84, 7.959], [1.267, 2.368, 10.344], [7.867, 2.301, 7.036], [8.279, 9.181, 9.061], [9.19, 0.723, 5.295], [6.716, 6.516, 8.812], [3.444, 5.372, 5.854], [4.472, 10.071, 8.488], [1.948, 3.514, 6.854], [6.592, 0.598, 12.715], [4.342, 10.428, 10.064], [2.856, 9.693, 6.084], [0.872, 1.736, 13.801], [8.159, 2.308, 11.251], [3.499, 5.833, 9.152], [6.552, 8.339, 10.783], [8.084, 0.956, 12.159], [8.104, 3.951, 9.055], [0.556, 2.949, 9.046], [3.469, 4.04, 6.804], [1.484, 7.565, 14.374], [7.447, 10.14, 6.831], [1.683, 6.812, 17.187], [5.282, 3.577, 12.05], [2.841, 0.693, 12.204], [2.401, 4.756, 11.653], [7.237, 6.545, 12.88], [3.98, 4.497, 8.309], [5.157, 0.792, 7.662], [2.33, 5.46, 10.192], [8.536, 10.134, 11.371], [3.739, 1.148, 10.934], [7.414, 4.981, 6.768], [8.118, 8.788, 10.613], [9.01, 7.541, 11.142], [7.633, 4.034, 19.384], [3.812, 5.513, 15.69], [7.394, 0.008, 19.807], [7.59, 9.248, 14.999], [9.447, 8.492, 20.098], [5.718, 3.84, 20.105], [1.455, 3.466, 11.516], [7.678, 9.272, 18.078], [6.411, 8.375, 19.943], [9.291, 0.507, 19.411], [2.361, 9.604, 23.717], [0.64, 1.856, 16.435], [2.359, 2.919, 22.191], [2.003, 0.532, 17.216], [5.858, 8.168, 22.197], [8.155, 7.294, 19.019], [4.109, 6.765, 21.711], [1.132, 1.212, 18.903], [9.36, 9.6, 23.722], [7.609, 9.287, 21.904], [2.358, 1.543, 23.664], [6.754, 1.628, 15.468], [7.107, 5.387, 15.56], [4.111, 0.254, 23.288], [2.194, 5.027, 16.738], [9.802, 2.096, 18.148], [2.359, 6.794, 23.666], [0.609, 9.287, 21.901], [0.612, 6.766, 21.71], [5.85, 7.482, 16.597], [0.609, 4.037, 21.898], [5.859, 2.92, 22.191], [7.61, 0.253, 23.29], [2.357, 4.352, 23.718], [7.608, 6.767, 21.71], [2.376, 3.715, 20.222], [4.108, 1.516, 21.707], [7.61, 5.503, 23.29], [0.612, 1.515, 21.706], [9.36, 2.919, 22.191], [9.211, 5.654, 19.604], [5.861, 4.348, 23.72], [5.554, 0.185, 19.006], [4.109, 5.503, 23.292], [7.611, 1.515, 21.707], [5.312, 5.532, 17.006], [0.61, 5.503, 23.289], [9.36, 6.79, 23.664], [0.516, 9.956, 19.814], [4.11, 4.038, 21.903], [3.679, 1.54, 17.278], [9.36, 8.169, 22.195], [4.278, 7.029, 18.642], [4.112, 9.29, 21.9], [9.359, 1.539, 23.66], [9.5, 3.149, 20.04], [2.36, 8.17, 22.194], [5.409, 8.758, 18.131], [0.61, 0.254, 23.287], [4.467, 0.578, 14.539], [3.877, 5.031, 19.951], [0.711, 4.121, 17.976], [5.859, 9.597, 23.725], [0.998, 9.296, 18.01], [9.36, 4.35, 23.718], [2.206, 8.713, 20.127], [5.662, 1.54, 17.372], [7.296, 1.95, 18.765], [0.6, 4.835, 19.836], [5.86, 1.538, 23.658], [7.61, 4.038, 21.901], [5.857, 6.789, 23.666], [6.249, 0.154, 14.418], [8.883, 3.374, 14.949], [1.756, 5.621, 12.817], [6.928, 3.492, 15.086], [2.172, 9.929, 15.319], [8.625, 3.744, 17.572], [2.454, 7.811, 18.493], [8.735, 9.386, 16.394], [9.87, 1.804, 14.906], [3.483, 9.185, 17.443], [6.634, 7.329, 14.622], [6.821, 5.735, 18.562], [0.631, 5.203, 15.263], [8.996, 0.732, 16.591], [5.1, 8.714, 14.228], [5.858, 3.534, 16.69], [10.217, 9.208, 15.377], [2.102, 6.15, 19.606], [4.078, 9.57, 15.429], [5.605, 10.135, 16.496], [3.773, 4.532, 18.039], [8.916, 7.272, 17.095], [9.213, 5.304, 16.334]]}, "structure_after_r2SCAN": {"cell_angstrom": [10.5, 10.5, 29.0], "elements": "Si Si O O O Si O Si Si O O Si O O Si O O O O O O Si O O Si Si Si Si O O O Si O O O O Si O Si O O O O O Si O O O Si O O Si O Si O O Si O O O Si O Si O O O O O Si O Si O Hf O Hf O O O O O O O O O Hf Hf Hf Hf O O O O O O O Hf Hf Hf O O O O O Hf Hf O O O O Hf O Hf O O O Hf O Hf Hf O Hf O O Hf O O O O Hf Hf Hf O Hf O O O O O Hf O Hf O O O Ti O O Ti O O Ti Ti Ti O In O O O O O O O Ti O O O In", "tags": "11010011101110000100101101000010011000100000001101111100010111110011101111111111112121212122211211222122222122221212212212121221212111212111122211111111111111111111111", "positions_angstrom": [[8.603, 6.345, 12.181], [5.759, 7.57, 9.594], [6.332, 1.3, 5.275], [3.893, 4.505, 12.059], [5.314, 8.679, 8.482], [4.929, 1.329, 6.128], [4.805, 2.138, 11.484], [7.831, 3.816, 10.64], [1.19, 0.723, 12.533], [9.841, 3.925, 7.002], [6.28, 4.176, 10.94], [0.944, 9.095, 14.436], [8.84, 1.068, 13.523], [1.359, 10.039, 5.521], [8.41, 9.022, 7.469], [3.289, 8.158, 5.702], [5.456, 6.79, 6.498], [9.702, 6.416, 13.399], [3.045, 9.826, 7.714], [9.927, 9.384, 7.04], [4.535, 6.644, 10.09], [8.284, 3.799, 7.463], [2.726, 1.866, 9.856], [0.741, 9.727, 12.966], [10.483, 0.13, 6.166], [0.727, 6.203, 13.874], [7.74, 1.018, 6.049], [6.879, 6.454, 7.192], [4.402, 2.863, 6.208], [0.426, 1.409, 7.037], [0.472, 1.16, 11.123], [3.821, 6.833, 6.481], [3.861, 0.31, 5.438], [5.948, 3.561, 13.484], [8.741, 4.899, 11.442], [8.003, 7.577, 6.864], [0.567, 2.962, 7.428], [3.082, 6.84, 7.959], [1.255, 2.35, 10.329], [7.867, 2.301, 7.036], [8.279, 9.181, 9.061], [9.19, 0.723, 5.295], [6.716, 6.516, 8.812], [3.444, 5.372, 5.854], [4.472, 10.071, 8.488], [1.948, 3.514, 6.854], [6.532, 0.613, 12.65], [4.348, 10.423, 10.065], [2.856, 9.693, 6.084], [0.826, 1.735, 13.757], [8.114, 2.305, 11.217], [3.49, 5.832, 9.146], [6.534, 8.345, 10.774], [8.037, 0.958, 12.122], [8.104, 3.951, 9.055], [0.556, 2.949, 9.046], [3.469, 4.04, 6.804], [1.449, 7.582, 14.296], [7.447, 10.14, 6.831], [1.642, 6.865, 17.069], [5.225, 3.598, 12.017], [2.78, 0.634, 12.17], [2.365, 4.767, 11.612], [7.172, 6.57, 12.845], [3.98, 4.497, 8.309], [5.157, 0.792, 7.662], [2.294, 5.463, 10.152], [8.512, 10.123, 11.377], [3.701, 1.124, 10.928], [7.414, 4.981, 6.768], [8.1, 8.785, 10.603], [8.98, 7.528, 11.118], [7.529, 4.083, 19.303], [3.749, 5.542, 15.599], [7.309, 0.05, 19.723], [7.512, 9.3, 14.927], [9.319, 8.562, 20.01], [5.613, 3.864, 20.017], [1.474, 3.438, 11.501], [7.579, 9.323, 17.991], [6.307, 8.432, 19.856], [9.197, 0.559, 19.338], [2.25, 9.682, 23.624], [0.556, 1.945, 16.375], [2.248, 2.998, 22.098], [1.904, 0.598, 17.145], [5.748, 8.246, 22.104], [8.037, 7.334, 18.936], [3.999, 6.843, 21.618], [1.031, 1.256, 18.826], [9.25, 9.678, 23.628], [7.498, 9.365, 21.811], [2.248, 1.621, 23.57], [6.699, 1.672, 15.422], [7.035, 5.434, 15.505], [4.001, 0.332, 23.195], [2.131, 5.065, 16.649], [9.684, 2.15, 18.079], [2.249, 6.872, 23.573], [0.499, 9.365, 21.808], [0.502, 6.844, 21.617], [5.77, 7.531, 16.529], [0.498, 4.115, 21.805], [5.749, 2.998, 22.098], [7.5, 0.331, 23.196], [2.246, 4.43, 23.625], [7.497, 6.845, 21.617], [2.266, 3.792, 20.128], [3.998, 1.594, 21.614], [7.499, 5.581, 23.197], [0.501, 1.593, 21.612], [9.249, 2.997, 22.098], [9.095, 5.716, 19.543], [5.75, 4.426, 23.627], [5.47, 0.248, 18.919], [3.998, 5.582, 23.199], [7.5, 1.593, 21.614], [5.239, 5.576, 16.914], [0.5, 5.581, 23.196], [9.249, 6.868, 23.571], [0.41, 9.998, 19.723], [3.999, 4.116, 21.81], [3.586, 1.581, 17.18], [9.249, 8.247, 22.102], [4.173, 7.109, 18.569], [4.002, 9.368, 21.807], [9.249, 1.617, 23.567], [9.404, 3.213, 19.951], [2.25, 8.248, 22.101], [5.306, 8.82, 18.047], [0.5, 0.332, 23.194], [4.398, 0.686, 14.479], [3.769, 5.105, 19.864], [0.606, 4.229, 17.887], [5.748, 9.676, 23.632], [0.898, 9.345, 17.923], [9.25, 4.428, 23.625], [2.111, 8.783, 20.039], [5.566, 1.598, 17.293], [7.243, 1.992, 18.663], [0.495, 4.912, 19.753], [5.75, 1.616, 23.565], [7.5, 4.116, 21.808], [5.746, 6.867, 23.573], [6.183, 0.201, 14.356], [8.823, 3.427, 14.885], [1.669, 5.642, 12.736], [6.878, 3.529, 15.037], [2.062, 9.982, 15.246], [8.528, 3.8, 17.496], [2.357, 7.876, 18.393], [8.656, 9.413, 16.332], [9.817, 1.852, 14.847], [3.388, 9.263, 17.35], [6.551, 7.381, 14.564], [6.702, 5.782, 18.507], [0.584, 5.219, 15.184], [8.954, 0.751, 16.499], [5.03, 8.803, 14.183], [5.785, 3.579, 16.626], [10.125, 9.145, 15.312], [1.993, 6.226, 19.516], [3.985, 9.679, 15.346], [5.521, 10.2, 16.418], [3.702, 4.598, 17.964], [8.816, 7.299, 17.033], [9.165, 5.341, 16.26]]}, "run_times": ["melt and quench of 2 cells with the learned potential PET-MAD, 64 runs (167 atoms): 2,274 to 6,223 s each on 4 vCPUs (AMD EPYC, Intel Xeon).", "r²SCAN relaxation, 128 runs (167 atoms): 106 to 886 s each on 16 vCPUs (AMD EPYC, Intel Xeon).", "HSE06 single point, 4 runs (167 atoms): 436 to 831 s each on 16 vCPUs (AMD EPYC, Intel Xeon)."]}